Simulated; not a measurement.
{"formula": "Cm2SeF4", "space_group": "R-3m", "property": "electric field gradients and quadrupole couplings", "method": {"name": "r²SCAN", "program": "dft", "known_error": "In our tests on 74 crystals, none a known magnet or with a U, 83 quadrupole couplings lay typically 10% from the measured ones, but small ones can be far off, and in four salts with nearly degenerate d orbitals Fe's Mössbauer splittings were mostly 1.6 to 3 times too large."}, "notes": ["The gradients are for atoms at rest. Vzz is the tensor's principal value of largest size. A site's number counts its element's sites in the structure's order.", "Spin–orbit coupling is left out, which can move the gradients at and beside Cm. In our tests it moved some heavy elements' by next to nothing, and Bi's in Bi₂Se₃ by over half.", "The gradients are those of the magnetic state, whose order, uneven filling of the orbitals or slight distortion can give a site a gradient or an asymmetry that the structure's symmetry forbids. Where it makes a site's atoms differ, the largest is given.", "The remaining notes are on the crystal's structure and ground state.", "Nearly all the compounds of Cm from which the hull is built are copies of like elements' compounds, so a missing competing phase is likelier than usual.", "The gap of a halide in r²SCAN is typically 25 to 35% too narrow, by our tests.", "With spin–orbit coupling a gap in r²SCAN is usually too narrow, so it needn't be nearer the real one than the gap without.", "r²SCAN can choose the wrong magnetic order, or give one to a crystal that really has none."], "values": {"sites": {"Cm": {"Vzz_1e21_V_per_m2": null}, "Se": {"Vzz_1e21_V_per_m2": -1.41, "asymmetry": 0.0}, "F1": {"Vzz_1e21_V_per_m2": 2.22, "asymmetry": 0.0, "Vzz_axis": "along c (towards a neighbouring Cm)"}, "F2": {"Vzz_1e21_V_per_m2": -4.08, "asymmetry": 0.0, "Vzz_axis": "along c"}}}, "structure": {"cell": {"a": 4.089, "c": 22.729}, "sites": [["Cm", "6c", 0, 0, 0.2434], ["Se", "3a", 0, 0, 0], ["F", "6c", 0, 0, 0.1397], ["F", "6c", 0, 0, 0.4317]], "relaxed_in": "r²SCAN", "starting_structure": "a calculated one, made by putting other elements into a structure from the Materials Project or the Crystallography Open Database, with its cell estimated from like compounds, by learned potentials and a fit to DFT's volumes"}, "ground_state": {"method": "r²SCAN", "program": "dft", "energy_above_hull_meV_per_atom": 0, "magnetic_order": "antiferromagnetic"}, "notes_on_the_results": {"notes": ["In 10²¹ V/m², Vzz comes out as +13.5 (asymmetry 0.00) at Cm. That isn't given as a value, since the f shell may be partly filled, and this calculation can't be relied on for which of its orbitals are filled.", "By Löwdin's projections, F1's p orbital along the axis of Vzz holds 1.84 electrons, and the two across it 1.87 each on average; F2's p orbital along the axis of Vzz holds 1.90 electrons, and the two across it 1.83 each on average. These counts move charge from anions to cations, so they compare only between sites with like neighbours, and to about 0.03 electron. In our tests an imbalance of under 0.2 electron followed the gradient poorly."]}, "run_times": {"this_property": ["r²SCAN single point with electric field gradients (14 atoms, 196 k-points, spin-polarised): 73 s on 4 vCPUs (Intel Xeon).", "r²SCAN single point (14 atoms, 196 k-points, spin-polarised): 69 s on 4 vCPUs (Intel Xeon).", "Together these used 9.5 vCPU-minutes."]}}